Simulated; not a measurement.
{"formula": "Tl2SnAs2S6", "space_group": "P-3", "property": "electronic permittivity and Born charges", "method": {"name": "HSE06 perturbation theory, with the ions held, on the structure from r²SCAN+rVV10", "program": "dft", "known_error": "In our tests of HSE06 on 19 crystals without moments, the electronic permittivity was typically 2% from the measured one, and at worst 35% too low."}, "notes": ["The indices and the reflectance, at normal incidence, hold well below the gap and above the vibrations, and the polarisability is by Clausius and Mossotti's relation. A single permittivity is a mean over directions, and the single index and the reflectance follow from the mean electronic permittivity. The principal indices are listed lowest first, and the birefringence is their spread.", "Tensors have x along a and y in the plane of a and b, and a Born tensor is that of the atom at its site's listed position, with a row for each direction of the field.", "The structure's stability wasn't tested in HSE06.", "The values leave out spin–orbit coupling.", "The remaining notes are on the crystal's structure and ground state.", "The gap in r²SCAN+rVV10 is typically 20 to 30% too narrow, by our tests."], "caution": "Some of these results are doubtful; see the notes after them.", "values": {"electronic_permittivity": 7.24, "refractive_index": 2.69, "principal_refractive_indices": [2.54, 2.763, 2.763], "birefringence": 0.223, "reflectance_below_the_gap": 0.21, "electronic_polarisability_Å3_per_formula_unit": 44.6, "electronic_permittivity_tensor": [[7.64, 0, 0], [0, 7.64, 0], [0, 0, 6.45]], "born_charges_e": [{"site": "Tl", "mean": 2.08, "tensor": [[1.87, -0.08, 0], [0.08, 1.87, 0], [0, 0, 2.5]]}, {"site": "Sn", "mean": 4.84, "tensor": [[5.49, 0.4, 0], [-0.4, 5.49, 0], [0, 0, 3.55]]}, {"site": "As", "mean": 1.88, "tensor": [[2.36, -0.08, 0], [0.08, 2.36, 0], [0, 0, 0.9]]}, {"site": "S", "mean": -2.13, "tensor": [[-1.68, -0.11, -0.34], [-0.08, -2.97, -0.03], [-0.29, 0.26, -1.72]]}]}, "structure": {"cell": {"a": 6.685, "c": 7.155}, "sites": [["Tl", "2d", "1/3", "2/3", 0.3831], ["Sn", "1a", 0, 0, 0], ["As", "2d", "1/3", "2/3", 0.9253], ["S", "6g", 0.1203, 0.3347, 0.7679]], "relaxed_in": "r²SCAN+rVV10", "starting_structure": "a measured one from the Crystallography Open Database"}, "ground_state": {"method": "r²SCAN+rVV10", "program": "dft", "energy_above_hull_meV_per_atom": 0, "magnetic_order": "none"}, "notes_on_the_results": {"notes": ["Where the gap without exact exchange is narrow or closed, as it is here, HSE06's electronic permittivity can be far off."]}, "run_times": {"this_property": ["HSE06 single point (11 atoms, 36 k-points): 14 s on 16 vCPUs (AMD EPYC).", "HSE06 DFPT permittivity and Born charges with their ground state (11 atoms, 36 k-points, further k-points of its own for the field's response): 87 s on 32 vCPUs (AMD EPYC).", "Together these used 50 vCPU-minutes."]}}